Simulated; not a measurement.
{"formula": "AuSbTe", "space_group": "P3m1", "property": "electric field gradients and quadrupole couplings", "method": {"name": "r²SCAN+rVV10", "program": "dft", "known_error": "These runs use's own PAW data, which differ from the ground state's."}, "notes": ["The gradients are for atoms at rest. Vzz is the tensor's principal value of largest size. A coupling is the size of eQVzz/h, for the isotope's tabulated quadrupole moment Q (Stone, IAEA, INDC(NDS)-0833, 2021).", "Spin–orbit coupling is left out, which can move the gradients at and beside Au, Sb and Te. In our tests it moved some heavy elements' by next to nothing, and Bi's in Bi₂Se₃ by over half."], "caution": "Some of these results are doubtful; see the notes after them.", "values": {"sites": {"Au": {"Vzz_1e21_V_per_m2": 1.25, "asymmetry": 0.0, "Vzz_axis": "along c", "isotope": "197Au", "quadrupole_coupling_size_MHz": 16.5, "highest_NQR_line_MHz": 8.27}, "Sb": {"Vzz_1e21_V_per_m2": 2.07, "asymmetry": 0.0, "isotope": "121Sb", "quadrupole_coupling_size_MHz": 27.1, "highest_NQR_line_MHz": 8.14}, "Te": {"Vzz_1e21_V_per_m2": 7.99, "asymmetry": 0.0}}}, "structure": {"cell": {"a": 4.128, "c": 5.131}, "sites": [["Au", "1a", 0, 0, 0], ["Sb", "1b", "1/3", "2/3", 0.2816], ["Te", "1c", "2/3", "1/3", 0.6923]], "relaxed_in": "r²SCAN+rVV10", "starting_structure": "a calculated one from the Alexandria database"}, "ground_state": {"method": "r²SCAN+rVV10", "program": "dft", "energy_above_hull_meV_per_atom": 35, "magnetic_order": "none"}, "notes_on_the_results": {"notes": ["By Löwdin's projections in the DFT code, Au's d orbitals hold 9.59 electrons, and dxy + dx²−y² − (dxz + dyz)/2 − dz² is −0.01, with z along the axis of Vzz. These counts move charge from anions to cations, so they compare only between sites with like neighbours, and to about 0.03 electron. A positive imbalance makes Vzz more positive, but uneven p orbitals, which aren't counted, often outweigh it.", "The gradient at Au is less sure than the known error says. Those of linear gold(I) were 11 to 38% too small, and those of square-planar gold(III) up to 1.9 mm/s off, most of all where the measured one is near zero.", "At Sb and Te, a coarser mesh of k-points may change the gradient by up to a quarter, or by 0.04 × 10²¹ V/m² where it is small.", "The remaining notes are on the crystal's structure and ground state.", "The crystal lies 35 meV per atom above another structure of this formula, one from OQMD in space group C2/c."]}, "run_times": {"this_property": ["r²SCAN+rVV10 single point with electric field gradients (3 atoms, 13,122 k-points): 2.7 min on 4 vCPUs (Intel Xeon).", "r²SCAN+rVV10 single point with electric field gradients on a coarser k-mesh as a check (3 atoms, 6,174 k-points): 76 s on 4 vCPUs (Intel Xeon).", "r²SCAN+rVV10 single point (3 atoms, 3,328 k-points): 53 s on 4 vCPUs (Intel Xeon).", "Together these used 19 vCPU-minutes."]}}